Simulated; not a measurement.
{"formula": "BaMgBiH", "space_group": "P3m1", "property": "orbital make-up of the electronic states", "method": {"name": "r²SCAN+rVV10, with Löwdin's projections of the states", "program": "our DFT code", "known_error": "In our tests on 61 crystals, our DFT code and VASP agreed within 0.05 eV on a centre and 1 point on a share nine times in ten, but another choice of orbitals often changes a share by 10 to 60% of itself, and typically moves a centre by 0.1 eV, or by 0.3 for an early metal's d and 0.7 for a metal's p."}, "notes": ["Our DFT code projects the states on free atoms' orbitals, made orthogonal by Löwdin's method, and our own script averages over energy, so counts and shares are approximate.", "A shell's centre is the mean energy of the middle 80% of its filled states, over all its element's atoms, and its marks are the means around their 10% and 90% points. Its count includes its share of the bonds, so a formally empty shell has one too.", "Energies are from the valence-band top, and states are counted down to −12 eV, or −17 for Ba 5p, Bi 6s and Bi 6p. A shell may have gaps between its marks, so its centre is a mean and needn't be a level. Weight in a distant band can pull a mark far out, and the centre too.", "The shares of the highest filled and the lowest empty state are means over any states that are degenerate with them. Those within 0.3 eV can differ, since a flatter band nearby can outweigh that state.", "The rest of the states lies in shells that aren't named, such as most elements' outer s, or in no orbital, as between the atoms. Most metals' empty p shells aren't projected on, so their neighbours' counts and shares take in part of that weight.", "The empty d shell of Ba is projected on for the shares, and not for the counts.", "The d shell of Ba is wide enough to take in part of the neighbours' states, so its weight in the filled states can be too high.", "These states are calculated without spin–orbit coupling, which would split Ba 5p and Bi 6p.", "The remaining notes are on the crystal's structure and ground state.", "Without spin–orbit coupling, the gap in r²SCAN+rVV10 of a compound of Pb, Bi or Po can be far wider than the real one, as it is in PbTe and Bi₂Te₃.", "With spin–orbit coupling a gap in r²SCAN+rVV10 is usually too narrow, so it needn't be nearer the real one than the gap without."], "structure": {"cell": {"a": 4.815, "c": 5.253}, "sites": [["Ba", "1a", 0, 0, 0], ["Mg", "1b", "1/3", "2/3", 0.4356], ["Bi", "1c", "2/3", "1/3", 0.5464], ["H", "1b", "1/3", "2/3", 0.0745]], "relaxed_in": "r²SCAN+rVV10", "starting_structure": "a calculated one from the Alexandria database"}, "values": {"filled_shells": {"Ba 5p": {"electrons_per_atom": 6.0, "centre_eV": -13.12, "lower_mark_eV": -13.2, "upper_mark_eV": -12.9}, "Bi 6s": {"electrons_per_atom": 1.8, "centre_eV": -9.81, "lower_mark_eV": -10.0, "upper_mark_eV": -9.1}, "Bi 6p": {"electrons_per_atom": 5.0, "centre_eV": -1.13, "lower_mark_eV": -2.9, "upper_mark_eV": -0.4}, "H 1s": {"electrons_per_atom": 1.6, "centre_eV": -3.01, "lower_mark_eV": -3.9, "upper_mark_eV": -1.0}}, "shares_within_0.3_eV_of_the_valence_band_top_percent": {"Bi 6p": 73, "H 1s": 12, "Ba 5d": 10, "the rest": 5}, "shares_within_0.3_eV_of_the_conduction_band_bottom_percent": {"Ba 5d": 49, "Bi 6s": 7, "Bi 6p": 6, "H 1s": 1, "the rest": 36}, "shares_of_the_highest_filled_state_percent": {"Bi 6p": 59, "H 1s": 33, "Ba 5d": 1, "the rest": 8}, "shares_of_the_lowest_empty_state_percent": {"Ba 5d": 48, "Bi 6s": 14, "Bi 6p": 8, "the rest": 30}}, "ground_state": {"method": "r²SCAN+rVV10", "program": "our DFT code", "energy_above_hull_meV_per_atom": 0, "magnetic_order": "none"}, "notes_on_the_results": {"notes": ["The highest energy at which Ba 5p holds most of the states is −12.92 eV, and the next band begins 2.60 eV above that."]}, "run_times": {"this_property": ["Our DFT code, r²SCAN+rVV10 single point with density of states, 2 runs (4 atoms, 180 k-points, 1,859-point k-mesh for the density of states): 15 to 16 s each on 4 vCPUs (AMD EPYC).", "Of these, the runs added for the analysis of the shells (methods run: r²SCAN+rVV10) used 60 vCPU-seconds.", "Of these, the runs added for the analysis of the band edges (methods run: r²SCAN+rVV10) used 64 vCPU-seconds.", "A calculation may also rest on runs that weren't added for it."]}}